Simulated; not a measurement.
{"formula": "Li3Sc2(PO4)3", "space_group": "P2_1/c", "property": "effective masses", "method": {"name": "r²SCAN without spin–orbit coupling or phonons, as the bare bands' conductivity masses, averaged over each edge's carriers at 300 K", "program": "The DFT code and BoltzTraP2 26.3.1"}, "notes": ["A carrier's mass is the harmonic mean over directions.", "The distance to the next band is the least at one k-point, among the states within 0.1 eV of the edge.", "A density-of-states mass gives the effective density of states at 300 K, and can lie under the conductivity mass where a band isn't parabolic.", "Coordinates of k are in the reciprocal axes of the conventional cell.", "The remaining notes are on the crystal's structure and ground state.", "The gap in r²SCAN is typically 20 to 30% too narrow, by our tests."], "caution": "Some of these results are doubtful; see the notes after them.", "values": {"electron_mass_mₑ": 23, "electron_masses_by_direction_mₑ": {"along b": 14, "along a": 29, "normal to the ab plane": 43}, "electron_density_of_states_mass_mₑ": 16, "effective_density_of_conduction_states_at_300_K_per_cm3": 1.7e+21, "conduction_bottom_at": "near k = (0.3, 0.33, −0.35)", "distance_to_the_next_conduction_band_eV": 0.0, "hole_mass_mₑ": 4.7, "hole_masses_by_direction_mₑ": {"at 16° from a": 3.1, "along b": 5.8, "at 16° from the normal to the ab plane": 6.8}, "hole_density_of_states_mass_mₑ": 3.8, "effective_density_of_valence_states_at_300_K_per_cm3": 1.9e+20, "valence_top_at": "Γ", "distance_to_the_next_valence_band_eV": 0.0}, "structure": {"cell": {"a": 8.876, "b": 8.803, "c": 15.15, "beta": 126.01}, "sites": [["Li", "4e", 0.1102, 0.2308, 0.3211], ["Li", "4e", 0.2745, 0.0837, 0.1998], ["Li", "4e", 0.3337, 0.7053, 0.2572], ["Sc", "4e", 0.1487, 0.5473, 0.3929], ["Sc", "4e", 0.3521, 0.5345, 0.1067], ["P", "4e", 0.027, 0.2454, 0.9899], ["P", "4e", 0.2465, 0.5962, 0.8475], ["P", "4e", 0.4465, 0.1151, 0.8464], ["O", "4e", 0.028, 0.1369, 0.0701], ["O", "4e", 0.0949, 0.1637, 0.9295], ["O", "4e", 0.1133, 0.0289, 0.2686], ["O", "4e", 0.1551, 0.7448, 0.31], ["O", "4e", 0.1612, 0.1257, 0.5571], ["O", "4e", 0.1712, 0.6969, 0.0971], ["O", "4e", 0.2627, 0.0951, 0.8341], ["O", "4e", 0.3089, 0.562, 0.9621], ["O", "4e", 0.3866, 0.5942, 0.5346], ["O", "4e", 0.4088, 0.6007, 0.8361], ["O", "4e", 0.4512, 0.2241, 0.3082], ["O", "4e", 0.457, 0.5089, 0.2774]], "relaxed_in": "r²SCAN", "starting_structure": "a calculated one from the Materials Project"}, "ground_state": {"method": "r²SCAN", "program": "dft", "energy_above_hull_meV_per_atom": 19, "magnetic_order": "none"}, "notes_on_the_results": {"on_the_method": {"known_error": "We have no test on bands as narrow as its electrons' and holes', whose masses depend strongly on the functional, and whose real carriers often hop as small polarons."}}, "run_times": {"this_property": ["r²SCAN single point with band energies, 6 runs (80 atoms, 12 k-points): from 11 s (bands at 1 k-point) to 3.2 min (bands at 320 k-points) on 16 vCPUs (AMD EPYC), summing to 9.4 min.", "BoltzTraP2, band interpolation and Boltzmann transport (80 atoms, 40 bands, 194 irreducible k-points): 6 s on 4 vCPUs (Intel Xeon).", "Together these used 2.5 vCPU-hours."]}}